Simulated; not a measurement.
{"formula": "SrIr2Sn2", "space_group": "I4/mmm", "property": "electric field gradients and quadrupole couplings", "method": {"name": "r²SCAN", "program": "dft", "known_error": "These runs use's own PAW data, which differ from the ground state's."}, "notes": ["The gradients are for atoms at rest. Vzz is the tensor's principal value of largest size. A coupling is the size of eQVzz/h, for the isotope's tabulated quadrupole moment Q (Stone, IAEA, INDC(NDS)-0833, 2021).", "Spin–orbit coupling is left out, which can move the gradients at and beside Ir and Sn. In our tests it moved some heavy elements' by next to nothing, and Bi's in Bi₂Se₃ by over half."], "caution": "Some of these results are doubtful; see the notes after them.", "values": {"sites": {"Sr": {"Vzz_1e21_V_per_m2": -4.91, "asymmetry": 0.0, "isotope": "87Sr", "quadrupole_coupling_size_MHz": 36.2, "highest_NQR_line_MHz": 6.04}, "Ir": {"Vzz_1e21_V_per_m2": -0.95, "asymmetry": 0.0, "Vzz_axis": "along c", "isotope": "191Ir", "quadrupole_coupling_size_MHz": 18.8, "highest_NQR_line_MHz": 9.42}, "Sn": {"Vzz_1e21_V_per_m2": 8.27, "asymmetry": 0.0}}}, "structure": {"cell": {"a": 4.428, "c": 11.51}, "sites": [["Sr", "2a", 0, 0, 0], ["Ir", "4d", 0, 0.5, 0.25], ["Sn", "4e", 0, 0, 0.3703]], "relaxed_in": "r²SCAN", "starting_structure": "a calculated one from the Open Quantum Materials Database"}, "ground_state": {"method": "r²SCAN", "program": "dft", "energy_above_hull_meV_per_atom": 49, "magnetic_order": "none"}, "notes_on_the_results": {"notes": ["At Ir, a coarser mesh of k-points changes the gradient by 16%.", "By Löwdin's projections in the DFT code, Ir's d orbitals hold 8.19 electrons, and dxy + dx²−y² − (dxz + dyz)/2 − dz² is −0.17, with z along the axis of Vzz. These counts move charge from anions to cations, so they compare only between sites with like neighbours, and to about 0.03 electron. A positive imbalance makes Vzz more positive, but uneven p orbitals, which aren't counted, often outweigh it.", "The gradient at Ir is less sure than the known error says.", "At Sr and Sn, a coarser mesh of k-points may change the gradient by up to a quarter, or by 0.04 × 10²¹ V/m² where it is small.", "The remaining notes are on the crystal's structure and ground state.", "The crystal lies 49 meV per atom above another structure of this formula, one from OQMD in space group P4/nmm."]}, "run_times": {"this_property": ["r²SCAN single point with electric field gradients (5 atoms, 4,000 k-points): 46 s on 4 vCPUs (Intel Xeon).", "r²SCAN single point with electric field gradients on a coarser k-mesh as a check (5 atoms, 1,600 k-points): 20 s on 4 vCPUs (Intel Xeon).", "r²SCAN single point (5 atoms, 864 k-points): 15 s on 4 vCPUs (Intel Xeon).", "Together these used 5.4 vCPU-minutes."]}}